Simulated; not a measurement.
{"formula": "Ag2GaAlS4", "space_group": "I-4", "property": "surface energy and band edges", "of": {"face": "(1 1 0)", "terminations": ["S, with AgAl at 0.17 Å beneath it as cut", "S, with AgGa at 0.18 Å beneath it as cut"]}, "method": {"name": "r²SCAN on a slab, with HSE06 for the band edges that are marked so", "program": "dft", "known_error": "In our tests on ten faces, ionisation energies were on average 0.4 eV off in HSE06 and 0.8 in r²SCAN, and up to 1.1 and 1.7 too low (MgO), and seven faces' affinities 0.3 and 0.4 eV off on average, and up to 0.9 and 1.2; the surface energy is untested."}, "notes": ["The cut breaks 4.8 Ag–S (2.56 Å), 2.4 Al–S (2.26 Å) and 2.4 Ga–S (2.28 Å) bonds per nm², for the two new faces together.", "The slab's two sides differ, so its energy and stress are their means, and any pair of numbers is in the order of the terminations.", "The slab is bare and stoichiometric. A learned potential (PET-OMat) chose its cut and starting positions, from which r²SCAN relaxed it, with its middle held. A reconstruction may have been missed.", "The remaining notes are on the crystal's structure and ground state.", "r²SCAN puts Cu's and Ag's filled d levels too high, so such a compound's gap is typically 0.6 to 1.1 eV too narrow, and can close."], "values": {"mean_surface_energy_J_per_m2": 0.52, "ionisation_energy_eV": [6.25, 6.23], "electron_affinity_eV": [4.2, 4.19], "ionisation_energy_hse06_eV": [6.73, 6.71], "electron_affinity_hse06_eV": [4.02, 4.0], "mean_tensile_surface_stress_averaged_over_directions_N_per_m": 0.5, "outer_atoms_move_out_from_slab_middle_A": [{"S": 0.35}, {"S": 0.34}]}, "structure": {"cell": {"a": 5.745, "c": 10.36}, "sites": [["Ag", "2a", 0, 0, 0], ["Ag", "2c", 0, 0.5, 0.25], ["Ga", "2b", 0, 0, 0.5], ["Al", "2d", 0, 0.5, 0.75], ["S", "8g", 0.2078, 0.2514, 0.6262]], "relaxed_in": "r²SCAN", "starting_structure": "a calculated one from the Open Quantum Materials Database", "slab": {"atoms": 40, "thickness_A": 20.3, "surface_cell": {"a": 6.58, "b": 6.58, "gamma": 103.8}}}, "ground_state": {"method": "r²SCAN", "program": "dft", "energy_above_hull_meV_per_atom": 1, "magnetic_order": "none"}, "run_times": {"this_property": ["The learned potential PET-OMat, first guess at the structure, which DFT may not use (8 atoms): 10 s on 4 vCPUs (Intel Xeon).", "The learned potential PET-OMat, screening and relaxations of candidate slabs, 3 runs (at most 128 atoms): from 94 s (1 face) to 8.2 min (14 faces) on 16 vCPUs (AMD EPYC), summing to 11 min.", "r²SCAN single point, 11 runs (cell with vacuum): from 15 s (24 atoms, 16 k-points) to 52 s (72 atoms, 8 k-points) on 16 vCPUs (AMD EPYC), summing to 5.1 min.", "r²SCAN single point, 8 runs: from 10 s (8 atoms, 80 k-points) to 31 s (24 atoms, 16 k-points, cell with vacuum) on 4 vCPUs, summing to 2.5 min.", "r²SCAN relaxation in a fixed cell, 2 runs (24 atoms, 9 k-points, cell with vacuum): 41 s (4 steps) and 46 s (5 steps) on 4 vCPUs (Intel Xeon 6975P-C).", "r²SCAN relaxation in a fixed cell, 6 runs (cell with vacuum): from 18 s (24 atoms, 9 k-points, 5 steps) to 66 s (72 atoms, 6 k-points, 6 steps) on 16 vCPUs (AMD EPYC), summing to 3.4 min.", "r²SCAN single point with band energies, 4 runs (cell with vacuum): from 55 s (32 atoms, 16 k-points, bands at 29 k-points) to 2.0 min (72 atoms, 8 k-points, bands at 22 k-points) on 16 vCPUs (AMD EPYC), summing to 4.8 min.", "r²SCAN single point with band energies (8 atoms, 4×4×4 k-mesh, bands at 1 k-point): 7 s on 4 vCPUs (AMD EPYC).", "HSE06 single point with band energies (8 atoms, 4×4×4 k-mesh, bands at 2 k-points): 22 s on 16 vCPUs (AMD EPYC).", "HSE06 single point, 4 runs (cell with vacuum): from 1.7 min (24 atoms, 4 k-points) to 7.2 min (48 atoms, 3 k-points) on 16 vCPUs (AMD EPYC), summing to 16 min.", "Together these used 11 vCPU-hours.", "These runs were for 4 cuts of its faces together."]}}